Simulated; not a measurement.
{"material": "amorphous SiO₂/largely crystalline HfO₂ with an oxide layer of 50% Dy and 50% In, at 3.6×10¹⁴ cations/cm²", "family": "thinner and thicker dipole layers between amorphous silica and largely crystalline hafnia", "design": {"dopant": "Dy", "codopant": "In", "share": 50, "cations": 4}, "added_cations_1e14_per_cm2": {"Dy": 1.81, "In": 1.81}, "method": "Learned potentials made this structure. NEP89 quenched the two films, and PET-MAD relaxed them, and then, with every mass set to 25 u, melted the middle of the stack at 5000 K, held it at 3200 K for 4.5 ps, cooled it to 1400 K in 9 ps and then to 100 K, and relaxed it. r²SCAN in our DFT code at 500 eV (PAW, Γ point, dipole correction) then relaxed it for up to 12 steps, towards 0.12 eV/Å. Atoms tagged 0 stayed where the potentials put them, and those tagged 2 moved as one body. The undoped stacks' and crystalline oxides' values were calculated beforehand in our DFT code, with the same PAW files. A threshold shift is the vacuum step of a blank, which is the same stack with a layer of HfO₂, less this stack's. The learned potential is poor for open 4f shells, so it melted Y in place of Dy, and only the DFT relaxation tells the two apart. There Dy is trivalent, with its 4f electrons held in the core, so their levels are left out of the gap. The blank's layer has as many cations as this one. What HSE06 adds to the blank is taken from a blank with eight. No cell was tested for whether bonds still join the silica to the hafnia.", "check_against_measurements": "At this dose the method failed its check. With La, Al and Y, mean shifts from the blank were 0.165 V off, where predicting no shift gives 0.166, though the three came out in the measured order. From the stack with no layer, which wasn't the check's zero, they were 0.05 V off. The measured values were interpolated or scaled from other doses, and the other elements and quantities are unchecked at this one. Measured with Dy alone, in other stacks: about −0.25 V from a 1 nm cap, of which an unknown share reached the interface (Van Elshocht et al., Journal of Vacuum Science and Technology B 27, 209, 2009). No measured shift was compared for In.", "limits": "There is no silicon channel, gate metal or fixed charge, and the layer was put at the interface by hand. The potentials have no explicit long-range electrostatics. PET-MAD's energies favour large dipoles more than r²SCAN's do, so it probably exaggerates differences between layers. The slab's free faces can set its gap. The melt's height is fixed by an assumed volume for each oxide, which the added thickness mostly repeats.", "note": "This is one small glass. Its step scatters from glass to glass by 0.6 to 1.2 V, depending on the layer, so only the mean of many is a prediction. A state's shares are as our DFT code divides it among the atoms, and another division would give other shares.", "caution": "Some of these results are doubtful; see the notes after them.", "zero_of_the_shifts": "The blank only adds HfO₂ to HfO₂, which should shift nothing, yet its vacuum step lies 0.21 ± 0.05 V from that of the stack with no layer, for an unknown cause. So the zero of these shifts is unsure by about that much, and those from the blank were mostly more negative than the measured ones. This layer's mean shift is negative from the blank and positive from the stack with no layer, so the calculation doesn't show which way it moves a threshold.", "threshold_shift_of_all_cells_V": {"mean": -0.118, "standard_error": 0.064, "cells": 128, "mean_from_the_stack_with_no_layer": 0.095}, "r2SCAN": {"vacuum_step_hafnia_less_silica_eV": -1.631, "slab_gap_eV": 3.814, "highest_filled_state_shares": {"Si": 0.02, "O": 0.96, "Hf": 0.01, "In": 0.01, "Dy": 0.01}, "lowest_empty_state_shares": {"Si": 0.03, "O": 0.57, "Hf": 0.09, "In": 0.28, "Dy": 0.03}, "threshold_shift_V": 0.03, "largest_force_left_eV_per_angstrom": 0.074, "dopants": {"Dy": {"effective_coordination_number": 4.75, "oxygen_bond_angstrom": 2.237, "share_of_its_oxygens_on_Si": 0.5, "share_of_its_oxygens_on_Hf": 0.5}, "In": {"effective_coordination_number": 4.95, "oxygen_bond_angstrom": 2.141, "share_of_its_oxygens_on_Si": 0.4, "share_of_its_oxygens_on_Hf": 0.8}}, "Si_O_Si_bridges": 43, "oxygens_on_one_Si": 10, "O_O_bonds": 0}, "structure_from_the_learned_potentials": {"cell_angstrom": [10.5, 10.5, 28.0], "elements": "Si Si O O Si O O Si O Si Si Si O O O O Si Si O O O O Si O O O O O Si O Si O O O O O Si O Si O Si O O O O O O O O O Si O Si Si Si Si O Si O O O O O Si Si O O O O O O Si O O O O O O Hf O O O O O Hf O O Hf O Hf O O Hf O O O Hf Hf O Hf Hf O O Hf O O O O Hf Hf O Hf Hf Hf O O O O Hf O O O O O O O Hf O Hf Hf O O Hf O O O O Hf Hf Hf O Hf O O O In Dy O In O O O O Dy", "tags": "1001111011100101110100101010010110101001110001111110100011100001001110101122122121122222211111211212222112122221212111122211111121222121212111221111111111", "positions_angstrom": [[3.853, 5.276, 14.295], [10.06, 7.42, 6.562], [2.42, 7.739, 7.701], [3.371, 8.106, 10.019], [9.516, 2.111, 14.614], [0.724, 3.599, 9.693], [6.265, 5.221, 10.747], [6.4, 3.985, 7.109], [5.856, 10.457, 11.049], [2.734, 1.902, 12.062], [8.132, 2.165, 11.865], [7.18, 6.887, 6.256], [9.618, 8.591, 7.614], [9.326, 2.238, 12.969], [2.889, 2.609, 8.625], [0.689, 9.589, 10.345], [1.195, 4.396, 11.04], [7.561, 4.649, 9.938], [6.654, 5.325, 6.166], [10.392, 4.852, 11.854], [2.307, 5.9, 5.905], [6.117, 7.909, 5.525], [4.813, 5.139, 11.424], [0.992, 3.598, 7.099], [4.069, 4.253, 10.282], [8.722, 7.001, 5.696], [10.21, 7.468, 11.166], [6.251, 1.048, 8.673], [8.091, 9.01, 7.979], [4.495, 4.578, 12.926], [3.432, 8.661, 8.551], [2.178, 0.99, 10.861], [7.837, 5.945, 16.99], [0.709, 1.144, 8.546], [8.04, 3.455, 10.913], [4.889, 4.062, 7.678], [9.43, 6.13, 11.546], [2.571, 5.163, 8.379], [4.986, 8.916, 6.15], [0.18, 1.03, 15.058], [1.6, 0.179, 9.573], [10.229, 9.361, 13.023], [0.806, 8.001, 5.658], [0.138, 6.085, 7.323], [6.625, 2.439, 6.528], [6.771, 1.828, 12.692], [8.231, 1.011, 10.718], [10.434, 6.282, 16.128], [2.062, 3.367, 11.932], [8.636, 5.826, 10.154], [2.831, 7.161, 11.197], [2.778, 10.134, 8.544], [0.478, 8.751, 11.751], [1.266, 2.675, 8.434], [3.678, 4.028, 8.745], [6.469, 0.862, 7.048], [4.276, 6.646, 11.689], [5.503, 0.858, 12.364], [3.923, 6.864, 14.457], [7.447, 4.266, 8.308], [7.717, 10.283, 6.992], [4.834, 8.659, 7.757], [3.55, 8.438, 5.464], [6.998, 0.276, 9.95], [1.484, 5.181, 7.153], [7.299, 7.582, 7.742], [1.976, 5.831, 10.854], [7.714, 9.415, 9.471], [8.218, 1.235, 15.143], [5.354, 0.035, 6.123], [4.352, 1.915, 11.921], [2.321, 7.546, 6.086], [8.672, 6.336, 12.951], [5.34, 6.25, 16.853], [3.665, 4.309, 22.485], [6.11, 7.804, 22.533], [7.787, 0.806, 18.885], [6.43, 6.052, 20.721], [7.547, 0.804, 21.001], [2.346, 4.612, 14.591], [3.709, 6.048, 20.524], [7.797, 9.691, 16.973], [10.166, 0.979, 18.183], [8.964, 9.551, 20.524], [7.548, 4.303, 21.007], [8.918, 7.804, 22.482], [3.664, 0.804, 22.476], [2.299, 7.801, 21.002], [6.105, 0.799, 22.526], [8.604, 6.042, 14.887], [2.202, 2.672, 16.696], [5.112, 0.723, 18.625], [9.2, 9.598, 18.401], [5.304, 9.431, 16.571], [8.912, 0.806, 22.477], [2.612, 9.351, 16.576], [1.259, 7.742, 17.196], [10.212, 6.051, 22.11], [10.336, 7.669, 18.591], [2.299, 4.303, 21.007], [4.964, 9.549, 22.104], [6.429, 2.554, 20.718], [1.184, 9.552, 20.723], [6.322, 4.427, 16.577], [4.796, 1.89, 16.47], [6.109, 4.299, 22.536], [7.291, 4.637, 14.861], [8.958, 2.557, 20.524], [4.961, 6.05, 22.112], [2.295, 0.804, 21.005], [3.708, 2.56, 20.526], [9.194, 5.918, 18.449], [7.55, 7.801, 21.006], [3.713, 2.537, 18.347], [1.18, 6.051, 20.715], [7.366, 2.687, 17.157], [5.062, 7.862, 18.644], [2.374, 6.013, 16.995], [8.931, 2.626, 18.449], [8.916, 4.309, 22.482], [3.712, 9.549, 20.52], [1.178, 2.552, 20.715], [2.529, 0.735, 18.71], [2.512, 7.884, 18.82], [2.636, 4.247, 18.926], [10.281, 4.204, 17.953], [1.071, 4.478, 16.231], [7.834, 7.832, 18.822], [10.211, 9.551, 22.112], [3.924, 5.934, 18.377], [0.86, 7.799, 22.532], [0.855, 0.804, 22.534], [4.961, 2.552, 22.111], [5.021, 4.129, 18.241], [0.859, 4.3, 22.532], [7.915, 4.366, 18.998], [3.668, 7.802, 22.475], [3.944, 9.518, 18.361], [10.21, 2.552, 22.109], [6.626, 7.81, 17.165], [2.537, 1.398, 13.607], [6.474, 0.828, 17.146], [6.435, 9.55, 20.713], [8.958, 6.054, 20.524], [10.455, 9.299, 16.666], [1.239, 0.682, 16.846], [4.062, 8.976, 14.765], [4.647, 4.293, 15.368], [3.54, 2.532, 14.942], [7.734, 7.806, 15.237], [2.002, 8.16, 12.2], [5.092, 10.42, 13.605], [10.003, 3.578, 15.221], [9.125, 9.71, 14.867]]}, "structure_after_r2SCAN": {"cell_angstrom": [10.5, 10.5, 28.0], "elements": "Si Si O O Si O O Si O Si Si Si O O O O Si Si O O O O Si O O O O O Si O Si O O O O O Si O Si O Si O O O O O O O O O Si O Si Si Si Si O Si O O O O O Si Si O O O O O O Si O O O O O O Hf O O O O O Hf O O Hf O Hf O O Hf O O O Hf Hf O Hf Hf O O Hf O O O O Hf Hf O Hf Hf Hf O O O O Hf O O O O O O O Hf O Hf Hf O O Hf O O O O Hf Hf Hf O Hf O O O In Dy O In O O O O Dy", "tags": "1001111011100101110100101010010110101001110001111110100011100001001110101122122121122222211111211212222112122221212111122211111121222121212111221111111111", "positions_angstrom": [[3.791, 5.194, 14.184], [10.06, 7.42, 6.562], [2.42, 7.739, 7.701], [3.362, 8.077, 10.001], [9.476, 1.953, 14.475], [0.743, 3.597, 9.701], [6.339, 5.245, 10.719], [6.4, 3.985, 7.109], [5.837, 10.449, 11.021], [2.71, 1.81, 12.023], [8.133, 2.156, 11.779], [7.18, 6.887, 6.256], [9.618, 8.591, 7.614], [9.344, 2.167, 12.848], [2.889, 2.609, 8.625], [0.698, 9.544, 10.277], [1.227, 4.352, 11.066], [7.609, 4.656, 9.901], [6.654, 5.325, 6.166], [10.414, 4.823, 11.858], [2.307, 5.9, 5.905], [6.117, 7.909, 5.525], [4.884, 5.148, 11.375], [0.992, 3.598, 7.099], [4.13, 4.249, 10.256], [8.722, 7.001, 5.696], [10.372, 7.37, 11.067], [6.251, 1.048, 8.673], [8.091, 9.01, 7.979], [4.522, 4.56, 12.84], [3.432, 8.661, 8.551], [2.196, 0.931, 10.806], [7.804, 5.786, 16.744], [0.709, 1.144, 8.546], [8.097, 3.455, 10.851], [4.889, 4.062, 7.678], [9.488, 6.102, 11.448], [2.571, 5.163, 8.379], [4.986, 8.916, 6.15], [0.122, 0.857, 14.872], [1.587, 0.156, 9.532], [10.261, 9.27, 12.91], [0.806, 8.001, 5.658], [0.138, 6.085, 7.323], [6.625, 2.439, 6.528], [6.759, 1.87, 12.593], [8.226, 0.986, 10.659], [10.384, 6.116, 15.934], [2.052, 3.276, 11.93], [8.724, 5.8, 10.049], [2.899, 7.122, 11.196], [2.778, 10.134, 8.544], [0.55, 8.689, 11.667], [1.266, 2.675, 8.434], [3.678, 4.028, 8.745], [6.469, 0.862, 7.048], [4.383, 6.672, 11.632], [5.511, 0.868, 12.324], [3.819, 6.784, 14.348], [7.447, 4.266, 8.308], [7.717, 10.283, 6.992], [4.834, 8.659, 7.757], [3.55, 8.438, 5.464], [6.983, 0.253, 9.928], [1.484, 5.181, 7.153], [7.299, 7.582, 7.742], [2.071, 5.76, 10.935], [7.688, 9.382, 9.47], [8.159, 1.063, 14.938], [5.354, 0.035, 6.123], [4.328, 1.909, 11.932], [2.321, 7.546, 6.086], [8.64, 6.369, 12.778], [5.325, 6.096, 16.63], [3.662, 4.15, 22.205], [6.107, 7.644, 22.253], [7.786, 0.658, 18.612], [6.427, 5.892, 20.441], [7.544, 0.644, 20.721], [2.292, 4.503, 14.401], [3.706, 5.889, 20.245], [7.756, 9.532, 16.727], [10.163, 0.819, 17.93], [8.961, 9.392, 20.244], [7.544, 4.143, 20.727], [8.915, 7.644, 22.202], [3.661, 0.645, 22.196], [2.296, 7.641, 20.723], [6.102, 0.64, 22.246], [8.56, 5.896, 14.682], [2.19, 2.517, 16.46], [5.122, 0.553, 18.369], [9.175, 9.441, 18.138], [5.243, 9.272, 16.301], [8.909, 0.646, 22.197], [2.555, 9.222, 16.306], [1.229, 7.589, 16.946], [10.209, 5.892, 21.83], [10.341, 7.515, 18.364], [2.296, 4.143, 20.727], [4.96, 9.39, 21.824], [6.426, 2.394, 20.439], [1.181, 9.393, 20.443], [6.321, 4.275, 16.362], [4.803, 1.775, 16.257], [6.106, 4.139, 22.256], [7.236, 4.504, 14.612], [8.954, 2.397, 20.245], [4.958, 5.89, 21.832], [2.292, 0.644, 20.725], [3.705, 2.4, 20.246], [9.188, 5.777, 18.18], [7.547, 7.642, 20.726], [3.723, 2.391, 18.094], [1.176, 5.891, 20.436], [7.366, 2.537, 16.905], [5.057, 7.725, 18.404], [2.336, 5.858, 16.775], [8.941, 2.479, 18.181], [8.913, 4.15, 22.202], [3.708, 9.39, 20.24], [1.175, 2.392, 20.435], [2.53, 0.584, 18.451], [2.507, 7.746, 18.543], [2.616, 4.086, 18.642], [10.294, 4.063, 17.777], [1.064, 4.312, 16.062], [7.83, 7.669, 18.546], [10.208, 9.391, 21.832], [3.914, 5.787, 18.117], [0.857, 7.64, 22.252], [0.852, 0.644, 22.254], [4.958, 2.392, 21.832], [5.024, 3.987, 18.033], [0.856, 4.14, 22.253], [7.903, 4.213, 18.717], [3.665, 7.643, 22.195], [3.943, 9.374, 18.09], [10.206, 2.393, 21.83], [6.586, 7.662, 16.909], [2.495, 1.197, 13.521], [6.477, 0.686, 16.875], [6.432, 9.391, 20.433], [8.955, 5.894, 20.244], [10.4, 9.127, 16.425], [1.238, 0.531, 16.599], [3.927, 8.924, 14.507], [4.57, 4.187, 15.245], [3.561, 2.407, 14.737], [7.678, 7.65, 15.022], [2.084, 8.159, 12.188], [5.126, 10.434, 13.567], [9.941, 3.392, 15.14], [9.048, 9.544, 14.664]]}, "notes_on_the_results": {"known_limit": "Where our DFT code holds a lanthanide's 4f shell in the core, it uses pslibrary's PAW files with an added f projector. That projector was set by agreement with VASP, so a repeat in VASP isn't wholly independent. "}, "run_times": ["melt and quench of 2 cells with the learned potential PET-MAD, 64 runs (154 atoms): 1,740 to 5,097 s each on 4 vCPUs (AMD EPYC, Intel Xeon).", "r²SCAN relaxation in our DFT code, 128 runs (154 atoms): 79 to 1,364 s each on 16 vCPUs (AMD EPYC, Intel Xeon).", "HSE06 single point in our DFT code, 4 runs (154 atoms): 399 to 471 s each on 16 vCPUs (AMD EPYC)."]}